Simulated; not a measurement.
{"formula": "SnSbBS4", "space_group": "P2_1", "property": "quasiparticle band gap", "method": {"name": "G₀W₀ from r²SCAN, without phonons or spin–orbit coupling, but for the values that name the coupling", "program": "dft", "known_error": "In our tests on 16 semiconductors with heavy atoms, none an oxide, G₀W₀ from r²SCAN missed the measured band gap by 0.2 eV on average without spin–orbit coupling, and by 0.13 with it."}, "notes": ["For the gap with spin–orbit coupling, each band edge is moved as the coupling moves it in r²SCAN.", "The DFT code gives the quasiparticle levels, and our own scripts extrapolate them in plane waves and k-points and interpolate them onto a denser mesh of k-points.", "Coordinates of k are in the reciprocal axes of the conventional cell."], "structure": {"cell": {"a": 5.976, "b": 6.22, "c": 9.264, "beta": 108.03}, "sites": [["Sn", "2a", 0.2311, 0, 0.4376], ["Sb", "2a", 0.1975, 0.9277, 0.8389], ["B", "2a", 0.3386, 0.4254, 0.8007], ["S", "2a", 0.0586, 0.4209, 0.8367], ["S", "2a", 0.0884, 0.411, 0.4205], ["S", "2a", 0.4872, 0.1786, 0.7814], ["S", "2a", 0.4945, 0.6712, 0.7931]], "relaxed_in": "r²SCAN+rVV10", "starting_structure": "a guess, made by putting other elements into another crystal's structure, and relaxing or resizing it with learned potentials"}, "values": {"band_gap_eV": 2.61, "gap_type": "indirect", "valence_top_at": "near k = (0.49, 0, −0.24)", "conduction_bottom_at": "near k = (0.13, 0, −0.18)", "least_direct_gap_eV": 2.77, "least_direct_gap_at": "zone-boundary point k = (0.5, 0, −0.5)", "numerical_error_eV": 0.06, "quasiparticle_weight_at_valence_top": 0.77, "quasiparticle_weight_at_conduction_bottom": 0.78, "gap_between_the_same_states_in_r²SCAN_eV": 1.82, "gap_between_the_same_states_with_bare_exchange_eV": 7.1, "band_gap_with_spin_orbit_eV": 2.59, "least_direct_gap_with_spin_orbit_eV": 2.75}, "ground_state": {"method": "r²SCAN+rVV10", "program": "dft", "energy_above_hull_meV_per_atom": 0, "band_gap_eV": 1.8, "band_gap_with_spin_orbit_eV": 1.77, "magnetic_order": "none"}, "notes_on_the_results": {"notes": ["G₀W₀ starts from r²SCAN without rVV10, whose gap on this structure is 1.82 eV.", "On 24 k-points, with the screening and the empty bands cut off at 100 eV, G₀W₀'s gap is an unconverged 2.47 eV. Extrapolating the mesh, from 12 and 24 points, changes that by +0.01 eV. Extrapolating the basis, by runs with harder PAW files and cutoffs of up to 260 eV on a coarser mesh, and by a remainder that is fitted to higher cutoffs in small cells, changes it by +0.13 eV. An edge lies between the mesh's points, where the correction is interpolated. The numerical error is about ±0.06 eV, mostly from the basis."]}, "run_times": {"this_property": ["G₀W₀@r²SCAN quasiparticle energies with their ground state, 4 runs (14 atoms): from 16 s (2 k-points, 800 bands, 100 eV screening cutoff) to 93 s (12 k-points, 800 bands, 100 eV screening cutoff) on 4 vCPUs (Intel Xeon), summing to 3.2 min.", "G₀W₀@r²SCAN quasiparticle energies with their ground state, 2 runs (14 atoms): 34 s (2 k-points, 3,187 bands, 260 eV screening cutoff) and 73 s (24 k-points, 800 bands, 100 eV screening cutoff) on 16 vCPUs.", "r²SCAN+rVV10 single point with band energies, 2 runs (14 atoms, 30 k-points): 15 s (bands at 5 k-points) and 18 s (bands at 11 k-points) on 4 vCPUs (Intel Xeon).", "r²SCAN single point, 2 runs (14 atoms): 10 s (30 k-points) and 31 s (120 k-points) on 4 vCPUs (AMD EPYC).", "r²SCAN single point with band energies (14 atoms, 30 k-points, bands at 101 k-points): 16 s on 16 vCPUs (AMD EPYC).", "r²SCAN single point with band energies, 2 runs (14 atoms, 30 k-points): 20 s (bands at 20 k-points) and 23 s (bands at 36 k-points) on 4 vCPUs (AMD EPYC).", "r²SCAN+SOC single point with band energies (14 atoms, 30 k-points, with a search for the band edges over many further k-points): 35 s on 16 vCPUs (Intel Xeon).", "r²SCAN single point with band energies (14 atoms, 30 k-points, bands at 3 k-points): 14 s on 4 vCPUs (Intel Xeon).", "Together these used 64 vCPU-minutes."]}}